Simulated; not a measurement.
{"formula": "HgCdS2", "space_group": "P-4m2", "property": "lattice thermal conductivity", "of": {"temperature_K": 300}, "method": {"name": "the phonons' Boltzmann equation with three-phonon, four-phonon and isotope scattering, and wave-like tunnelling between branches, on forces from r²SCAN+rVV10", "program": "The DFT code, phono3py 4.13 and FourPhonon 1.3, with our own scripts for the force constants", "known_error": "In our test of r²SCAN near 300 K on 7 crystals with such strongly damped phonons, it was typically a factor of 1.4 from the measured value, and mostly too low."}, "notes": ["Hg and Cd are ordered here on sites with like surroundings, over which a real sample may mix them at random. The conductivity is the ordered model's. Scattering by disorder is left out, so the disordered alloy's may be several times lower, above all where it mixes unlike masses.", "The conductivity is a mean over directions, for the perfect lattice as it is at 0 K, whether or not that survives to this temperature.", "The force constants were fitted to the forces in 128 randomly displaced supercells, with Born charges found by perturbation theory with r²SCAN.", "The strongest bonds set the cubic forces' share, which says little of a loosely held atom.", "The carriers' medians are weighted by the heat that each mode carries, and that of the free path needn't be the product of the other two. These medians follow whichever modes still carry the heat, so more scattering can raise them.", "Branches are counted from the lowest at each wavevector.", "The phonons' mesh has 3,757 wavevectors, and a listed mode's share of the heat is that of all its equivalent wavevectors together. The modes nearest Γ also stand for the longer waves that the mesh misses, so their shares, and those of the lowest frequencies, depend on the mesh. The four-phonon rates are sampled at random, so the lifetime and share of a mode that is scattered mostly that way can be far off.", "Tunnelling between branches is in the conductivity, and is left out of the shares of the heat and of the medians.", "Wavevectors q are in the reciprocal axes of the conventional cell.", "The values leave out spin–orbit coupling.", "The remaining notes are on the crystal's structure and ground state.", "Without spin–orbit coupling, a narrow gap in r²SCAN+rVV10 of a compound of Sb, Te, Hg or Tl can be too wide as well as too narrow."], "caution": "Some of these results are doubtful; see the notes after them.", "structure": {"cell": {"a": 4.16, "c": 5.85}, "sites": [["Hg", "1a", 0, 0, 0], ["Cd", "1c", 0.5, 0.5, 0.5], ["S", "2g", 0, 0.5, 0.2533]], "relaxed_in": "r²SCAN+rVV10", "starting_structure": "a calculated one from the Open Quantum Materials Database"}, "values": {"conductivity_W_per_m_K": 1.0, "conductivity_by_axis_W_per_m_K": {"a": 1.2, "b": 1.2, "c": 0.7}, "isotopically_pure_conductivity_W_per_m_K": 1.1, "conductivity_in_100_nm_grains_W_per_m_K": 0.94, "conductivity_by_axis_within_one_100_nm_grain_W_per_m_K": {"a": 1.1, "b": 1.1, "c": 0.62}, "frequency_below_which_heat_is_carried_in_100_nm_grains_cm-1": {"50%": 53, "90%": 115}, "percent_of_heat_by_the_lowest_three_branches_in_100_nm_grains": 34, "lattice_thermal_diffusivity_mm2_per_s": 0.68, "isochoric_heat_capacity_MJ_per_m3_K": 1.53, "heat_carriers": {"median_free_path_nm": 6.1, "median_speed_km_per_s": 1.4, "median_lifetime_ps": 4.0, "percent_of_heat_capacity_that_carries_half_the_heat": 4.5}, "frequency_below_which_heat_is_carried_cm-1": {"50%": 50, "90%": 114}, "percent_of_heat_by_frequency_cm-1": {"0 to 25": 26, "25 to 50": 24, "50 to 75": 18, "75 to 100": 12, "100 to 125": 13, "125 to 150": 0, "150 to 175": 0, "175 to 200": 0, "200 to 225": 1, "225 to 250": 2, "over 250": 3}, "percent_of_heat_by_branch": {"1": 11, "2": 19, "3": 8, "4": 17, "5": 35, "6": 4, "7 to 12": 6}, "modes_that_carry_the_most_heat": [{"branch": 2, "at": "q = (1/17, 0, 0)", "equivalent_wavevectors": 4, "frequency_cm-1": 10, "speed_km_per_s": 2.1, "lifetime_ps": 70, "percent_of_heat": 2.8}, {"branch": 1, "at": "q = (1/17, 0, 1/13)", "equivalent_wavevectors": 8, "frequency_cm-1": 8, "speed_km_per_s": 1.5, "lifetime_ps": 50, "percent_of_heat": 1.7}, {"branch": 3, "at": "q = (1/17, 0, 0)", "equivalent_wavevectors": 4, "frequency_cm-1": 17, "speed_km_per_s": 3.4, "lifetime_ps": 14, "percent_of_heat": 1.4}, {"branch": 1, "at": "q = (1/17, 0, 0)", "equivalent_wavevectors": 4, "frequency_cm-1": 5, "speed_km_per_s": 1.0, "lifetime_ps": 140, "percent_of_heat": 1.3}, {"branch": 2, "at": "q = (2/17, 0, 1/13)", "equivalent_wavevectors": 8, "frequency_cm-1": 14, "speed_km_per_s": 2.1, "lifetime_ps": 23, "percent_of_heat": 1.2}, {"branch": 2, "at": "q = (1/17, 0, 1/13)", "equivalent_wavevectors": 8, "frequency_cm-1": 8, "speed_km_per_s": 1.2, "lifetime_ps": 47, "percent_of_heat": 1.1}, {"branch": 2, "at": "q = (1/17, 1/17, 0)", "equivalent_wavevectors": 4, "frequency_cm-1": 12, "speed_km_per_s": 1.5, "lifetime_ps": 54, "percent_of_heat": 0.9}, {"branch": 3, "at": "q = (1/17, 1/17, 0)", "equivalent_wavevectors": 4, "frequency_cm-1": 22, "speed_km_per_s": 2.8, "lifetime_ps": 13, "percent_of_heat": 0.8}], "heat_capacity_weighted_anharmonic_linewidth_percent_of_frequency": 5.3, "that_linewidth_without_four_phonon_scattering_percent": 3.1, "cubic_forces_at_classical_thermal_displacements_percent_of_harmonic": 25, "four_phonon_percent_of_heat_carrying_phonons_scattering": 44, "tunnelling_percent_of_conductivity": 10}, "ground_state": {"method": "r²SCAN+rVV10", "program": "dft", "energy_above_hull_meV_per_atom": 26, "magnetic_order": "none"}, "notes_on_the_results": {"notes": ["The conductivity would be 123% higher without four-phonon scattering, and 3% lower in the relaxation-time approximation. The rise without four-phonon scattering is more than those collisions' share suggests, partly since it rests on modes with little other scattering, which are sampled coarsely.", "Our own correction for the longest sound waves, which phono3py's mesh samples poorly, gives 5% of the conductivity.", "The grains' walls are taken to scatter every phonon. The conductivity in grains includes 0.11 W/(m K) of tunnelling, which was calculated again with the walls' scattering added to the modes' widths. The values by axis within one grain include tunnelling.", "Tunnelling isn't calculated again for the mean values without four-phonon scattering and with one isotope of each element, but is held at 0.10 W/(m K).", "By the fitted force constants, the lowest optical mode at Γ is 28 cm⁻¹, moving the atoms mostly perpendicular to c, with 50% of its kinetic energy on Cd, 39% on Hg and 11% on S; and the lowest mode of the waves that double the cell, at M, is 14 cm⁻¹, moving the atoms mostly along c, with 94% of its kinetic energy on Hg. Under 40 cm⁻¹ the fit can be off by tens of cm⁻¹, and can hide a weak instability. A mode can be low because its atoms are heavy, so these shares needn't show which atom is held most loosely.", "At 300 K its phonons are strongly damped. Heat then also shifts their frequencies, which is left out, and can change the value by a third or more.", "A separate calculation of its harmonic spectrum, by frozen waves, found no imaginary mode at its own wavevectors."]}, "run_times": {"this_property": ["Drawing of randomly displaced supercells: 1 s on 4 vCPUs (AMD EPYC).", "r²SCAN+rVV10 single point, 40 runs: from 7 s (32 atoms, 2×2×2 k-mesh) to 26 s (32 atoms, 3×3×3 k-mesh) on 16 vCPUs (AMD EPYC), summing to 7.1 min.", "r²SCAN+rVV10 single point, 92 runs: from 9 s (16 atoms, 2×2×2 k-mesh) to 26 s (28 atoms, 9 k-points) on 4 vCPUs, summing to 28 min.", "r²SCAN DFPT permittivity and Born charges with their ground state (4 atoms, 392 k-points, further k-points of its own for the field's response): 48 s on 4 vCPUs (AMD EPYC).", "phono3py and FourPhonon, phonon Boltzmann transport with three-phonon scattering and randomly sampled four-phonon processes, after a fit of force constants to given forces (4 atoms, 3,757 three-phonon q-points): 2.6 min on 16 vCPUs (AMD EPYC).", "Together these used 4.5 vCPU-hours."]}}